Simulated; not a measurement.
{"property": "migration barrier of a dopant or an impurity", "host": "ZrSiO4", "host_structure": "zircon-type", "guest": "P", "defect": "interstitial P", "charge": -1, "unpaired_electrons": 0, "choice_of_charge": "A rough first look in r²SCAN tried the charges +5, +3, +1 and −1. This one was taken as the lowest of those over part of the gap. It needn't be the stable one at a given Fermi level.", "definition": "The highest point of the lowest path that was found on which the guest can travel without end in at least one direction, counted from the defect's lowest form (a form is a relaxed local minimum), at a fixed charge and spin. As for diffusion in equilibrium, the path needn't pass through that form, though a guest that starts there has to get out of it first. The guest may take a host atom's site while that atom stays beside it (within 3.3 Å for the lowest form, unless the path has a lower one, and about 4.7 Å on the way, or 0.3 Å more in the larger cell). It leaves out the energy to form the defect, and any trapping at others.", "method": "Plane-wave PAW DFT in our DFT code, on the host's r²SCAN lattice, with the supercell fixed and all atoms free. Forms were relaxed from many starts and joined by climbing-image elastic bands, in r²SCAN at 420 eV, in 96 sites with one mean-value k-point. The search then went on from its low forms and hops in 324 sites with the Γ point. In all it took 123 relaxations and 80 bands in r²SCAN. r²SCAN's barrier is from single points on the deciding structures, at 520 eV with one mean-value k-point. HSE06's adds to each of those the change from r²SCAN to HSE06 in the 96-site cell, where both relaxed the forms and the bands. HSE06 had no search of its own. The barrier has no spin polarisation. Single points at 420 eV, with the searches' k-points, then tested the lowest form and the highest saddle against r²SCAN's triplet and, if that lay under 2.5 eV above, against a start with opposite spins. Warnings about magnetism can come from those. A charged cell has a uniform background, and no correction, which would nearly cancel in a barrier. There is no zero-point, thermal, spin–orbit or added dispersion term.", "known_errors": "Against measured barriers of interstitials, r²SCAN missed 13 in covalent semiconductors, mostly silicon, by 0.11 eV on average (at worst 0.75 too low); 5 of H, Li and He in TiO₂, SnO₂ and In₂O₃ by 0.42 eV on average (at worst 1.15 too low); and 10 loosely measured ones, most in nitrides, by 0.43 eV on average (at worst 1.15 too low). HSE06 did about as well. None was of a halogen or in HfO₂, ZrO₂ or Al₂O₃, and a measured barrier can include trapping or be along a harder direction. The search can miss a lower form or path. A second one, with other random starts and twice the effort, moved 3 of 97 barriers by over 0.1 eV. VASP, on the same structures, came within 0.02 eV of 18 r²SCAN barriers of closed-shell defects in hosts with a gap, on average, and 0.11 at worst.", "migration_barrier_eV": {"r2SCAN": 0.83, "HSE06": 0.9}, "r2SCAN_barrier_is_for_travel": "along [0 0 1]", "directions": {"about": "These are r²SCAN's as relaxed, and those by extent count from form A. Directions and planes are in the conventional cell, and stand for their equivalents, which together may span more dimensions than one path does. All but the lowest had a lighter search, and so are upper bounds.", "r2SCAN_barriers_by_extent_of_travel_eV": {"along [0 0 1]": 0.83, "in all three dimensions": 1.44}}, "path": {"about": "Structures and energies here are r²SCAN's as relaxed, before the final single points, and energies count from form A. A letter stands for all of a form's copies by symmetry, and a hop may be taken either way. Up to five of the lowest forms are listed, with those on the path. Other atoms than those named may lie well off their sites.", "forms": {"A": {"r2SCAN_energy_eV": 0.0, "is": "P 0.8 Å from a site of O, with a displaced O atom 1.7 Å from it. Nearest to the guest are 1 O at 1.72 Å and 1 Si at 2.07 Å."}, "B": {"r2SCAN_energy_eV": 0.04, "is": "P between the sites. Nearest to the guest are 1 O at 1.86 Å, 1 Si at 2.08 Å and 1 O at 2.15 Å."}, "C": {"r2SCAN_energy_eV": 0.29, "is": "P between the sites. Nearest to the guest are 1 O at 1.82 Å, 1 Si at 2.19 Å and 1 O at 2.23 Å."}, "D": {"r2SCAN_energy_eV": 0.5, "is": "P on a site of O, with a displaced O atom 1.7 Å from it. Nearest to the guest are 1 O at 1.66 Å and 1 Si at 2.06 Å."}, "E": {"r2SCAN_energy_eV": 0.63, "is": "P 0.6 Å from a site of O, with a displaced O atom 1.7 Å from it. Nearest to the guest are 1 O at 1.68 Å and 1 Si at 2.07 Å."}}, "hops": [{"hop": 1, "between": ["A", "C"], "largest_moves": "P by 1.5 Å", "r2SCAN_energies_along_it_eV": [0.0, 0.34, 0.83, 0.55, 0.29], "is_the_highest": true}, {"hop": 2, "between": ["A", "C"], "largest_moves": "O by 1.0 Å and P by 0.5 Å", "r2SCAN_energies_along_it_eV": [0.0, 0.05, 0.17, 0.39, 0.29]}], "a_sequence_of_hops_that_repeats": [1, 2], "at_the_highest_saddle": "Nearest to the guest are 1 O at 1.79 Å and 1 Si at 2.09 Å."}, "r2SCAN_as_relaxed_by_sites_in_the_supercell_eV": {"96": 0.83, "324": 0.83, "96, for the larger cell's form and saddle": 0.83}, "structures": {"about": "The cells are the host's r²SCAN ones. The atoms are those within 4.5 Å of the guest, in Å from it, as r²SCAN relaxed them. The saddle needn't lie beside the lowest form.", "space_group": "I4_1/amd (141)", "conventional_cell_ang": [[6.624, 0.0, 0.0], [0.0, 6.624, 0.0], [0.0, 0.0, 5.988]], "supercell_ang": [[-9.935, 9.935, 8.982], [9.935, -9.935, 8.982], [9.935, 9.935, -8.982]], "lowest_form": ["P 0.00 0.00 0.00", "O -1.65 0.04 0.49", "Si -0.70 -1.60 -1.11", "Zr -0.88 2.13 0.67", "O 2.41 -0.12 -0.45", "Zr -0.82 -1.25 2.03", "O 1.41 -1.59 1.76", "O 0.50 2.32 -1.45", "O -0.92 -2.64 0.11", "O 1.33 2.24 1.02", "O -0.71 0.85 2.60", "O 0.47 -1.78 -2.22", "Si 2.53 -1.38 0.61", "O -1.99 2.05 -1.33", "O -1.98 -1.41 -2.07", "Si -0.77 2.03 -2.40", "Zr 2.49 2.06 -0.90", "O -0.73 0.76 -3.44", "O 2.56 -2.55 -0.51", "Zr 2.53 -1.35 -2.45", "O -2.98 -1.53 1.76", "O 2.49 0.77 -2.81", "O -2.97 2.20 1.03", "Si 2.52 2.04 2.09", "O 2.47 0.79 3.13", "O -4.14 -0.11 -0.47", "O 0.43 -1.29 4.02", "Si -0.78 2.06 3.63", "O -0.82 3.30 2.58", "O -0.82 4.18 0.20", "Zr -0.79 -1.35 -3.98", "O -0.81 -3.41 2.49", "O 3.79 -1.29 1.63", "O 3.74 1.98 1.02", "Si -4.11 -1.34 0.60"], "highest_saddle": ["P 0.00 0.00 0.00", "O 0.68 -1.46 0.78", "Si 1.86 -0.78 -0.52", "Zr -1.85 -0.91 1.17", "O -2.09 0.60 -1.04", "Si -1.58 -0.75 -1.82", "O 0.45 2.68 -0.01", "O 2.14 0.40 -1.68", "O -1.92 1.31 1.54", "O -1.84 -2.04 -0.81", "O 1.65 1.29 2.16", "Zr -1.73 2.53 -0.40", "O -0.40 -0.79 -2.98", "O 2.98 -0.75 0.66", "O -0.47 -0.81 3.00", "O 1.82 -2.03 -1.56", "Si 1.65 2.51 1.08", "Zr 1.68 -0.87 2.59", "O -0.43 2.46 -2.32", "Zr 1.69 2.50 -1.93", "O -1.72 -2.97 1.54", "O 2.88 2.48 0.01", "Zr 1.73 -0.80 -3.44", "Si -1.72 2.51 2.59", "O -3.86 -0.81 0.72", "O 1.80 -2.99 2.25", "O 0.45 -4.13 0.03", "O -2.81 -0.88 -2.99", "O -2.94 -0.83 3.11", "O -1.67 3.74 1.54", "O 1.65 1.30 -3.87", "O -0.47 2.47 3.64", "Zr -1.66 -4.11 -0.40", "Si -1.65 -0.81 4.11"]}, "warnings_in_any_run_including_those_set_aside": {"cutoff_below_recommended": "The cutoff of 420 eV is below the recommended 500 eV.", "changed_orbitals": "An atom's p, d or f electrons moved to other orbitals or atoms between two SCF runs.", "neb_electronic_states": "The barrier may be based on energies from two different electronic states.", "neb_end_point": "The first end point is at least 0.666 eV higher than another geometry on the same side of the energy maximum, so the barrier from this end point is underestimated.", "lost_moment": "An atom or the cell lost its initial magnetic moment."}, "run_times": ["a first look at one charge, with several r²SCAN relaxations side by side, in our DFT code (97 atoms): 376 s on 16 vCPUs (AMD EPYC).", "a stretch of the search, which is many r²SCAN relaxations and elastic bands, in our DFT code, 3 runs (97 to 325 atoms): 2,351 to 6,236 s each on 16 vCPUs (AMD EPYC).", "r²SCAN single point, in our DFT code, 2 runs (97 atoms): 17 to 19 s each on 16 vCPUs (AMD EPYC).", "r²SCAN single point, at the higher cutoff and on the finer mesh, in our DFT code, 4 runs (325 atoms): 95 to 114 s each on 16 vCPUs (AMD EPYC).", "relaxations in r²SCAN and then in HSE06, in our DFT code, 2 runs (97 atoms): 63 to 116 s each on 16 vCPUs (AMD EPYC).", "elastic bands in r²SCAN and then in HSE06, with their ends' relaxations, in our DFT code, 2 runs (97 atoms): 430 to 671 s each on 16 vCPUs (AMD EPYC).", "HSE06 single point, in our DFT code (97 atoms): 64 s on 16 vCPUs (AMD EPYC).", "r²SCAN single points that test a closed shell against spin-polarised states, in our DFT code (325 atoms): 386 s on 16 vCPUs (AMD EPYC).", "r²SCAN and HSE06 single points that test a closed shell against spin-polarised states, in our DFT code, 2 runs (97 atoms): 207 to 240 s each on 16 vCPUs (AMD EPYC)."]}